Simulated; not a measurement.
{"formula": "BiOCl", "space_group": "P4/nmm", "property": "relaxed structure and ground state", "method": {"name": "revPBE+D3", "program": "dft", "in_general": "The crystal is relaxed with density functional theory in a plane-wave PAW code, using revPBE+D3, with spin. That is revPBE, a GGA functional, with the D3(BJ) correction for dispersion forces. DFT starts from a learned potential's guess (PET-MAD or PET-OMat) where that lies near the starting structure, and from the starting structure too where the guess goes far. A few collinear magnetic orders are tried wherever a moment survives, and the relaxation keeps the starting symmetry unless such an order lowers it. All this is at 0 K, for perfectly ordered crystals, without zero-point energy, spin–orbit coupling or a Hubbard U.", "caveats": ["Spin–orbit coupling, which is left out, may narrow this gap. In our tests on 266 insulators with bismuth, pooled over methods from PBE and r²SCAN to hybrids and G₀W₀, it took 0.45 eV off the gap in the median, and up to 1.7."]}, "structure": {"origin_choice": 2, "cell": {"a": 3.908, "c": 7.263}, "sites": [["Bi", "2c", 0.25, 0.25, 0.1751], ["O", "2a", 0.75, 0.25, 0], ["Cl", "2c", 0.25, 0.25, 0.6434]], "relaxed_in": "revPBE+D3", "starting_structure": "a measured one from the Crystallography Open Database", "before_relaxation": {"space_group": "P4/nmm", "origin_choice": 2, "cell": {"a": 3.886, "c": 7.349}, "sites": [["Bi", "2c", 0.25, 0.25, 0.171], ["O", "2a", 0.75, 0.25, 0], ["Cl", "2c", 0.25, 0.25, 0.6472]]}}, "values": {"volume_Å3_per_atom": 18.49, "density_g_per_cm3": 7.8, "formation_energy_eV_per_atom": -1.37, "band_gap_eV": 2.74, "least_direct_gap_eV": 2.99, "magnetic_order": "none"}, "measured": ["Measured at an unlisted temperature: a = 3.886 Å and c = 7.349 Å (Biswas et al., Crystal Growth & Design, 2013; COD 4509949). The relaxed volume is 0.1% smaller. In the measured cell, the relaxed fractional coordinates put every atom within 0.03 Å of its measured place."], "notes_on_the_results": {"notes": ["Relaxed BiOCl: space group P4/nmm, 6 atoms in the primitive cell, 18.49 Å³ per atom, 7.80 g/cm³", "Neighbours: Bi has 4 O at 2.33 Å and 5 Cl (4 at 3.06 and 1 at 3.40 Å) [1 more Cl at 3.86 Å]. O has 4 Bi at 2.33 Å. Cl has 5 Bi (4 at 3.06 and 1 at 3.40 Å). The shortest Bi–Bi distance is 3.76 Å.", "The strongest bonds, judged by their lengths, form layers, and the shortest contact between those is Bi–Cl at 3.40 Å.", "Formation energy: −1.370 eV per atom, from rhombohedral Bi (space group R-3m), O₂ molecules and Cl₂ molecules.", "Magnetism: no moments survive from a start with parallel spins.", "Band gap (revPBE+D3): 2.74 eV, indirect, from a point near k = (0.39, 0, 0.5) to Z. The least direct gap is 2.99 eV, at Z. Spin–orbit coupling, which is left out, may narrow this gap. In our tests on 266 insulators with bismuth, pooled over methods from PBE and r²SCAN to hybrids and G₀W₀, it took 0.45 eV off the gap in the median, and up to 1.7. Here k is in the reciprocal axes of the conventional cell."]}, "run_times": {"this_calculation": ["revPBE+D3 single point (6 atoms, 72 k-points, spin-polarised): 4 s on 4 vCPUs (Intel Xeon).", "revPBE+D3 relaxation, 2 runs (6 atoms): 5 s (384 k-points, 2 steps) and 9 s (72 k-points, 9 steps) on 4 vCPUs (AMD EPYC).", "revPBE+D3 single point with band energies, 2 runs (6 atoms, 72 k-points): 2 s (bands at 51 k-points) and 3 s (bands at 80 k-points) on 4 vCPUs (AMD EPYC).", "s-dftd3, D3 dispersion energies at several volumes (6 atoms): 1 s on 4 vCPUs (Intel Xeon).", "Together these used 96 vCPU-seconds."]}}